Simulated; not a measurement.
{"formula": "BaY2GeN4", "space_group": "Cmcm", "property": "band gap under pressure", "method": {"name": "r²SCAN, from cells of slightly less and more volume with the shape and atoms relaxed, at 0 K", "program": "dft", "known_error": "In our tests of r²SCAN on nine mostly stiff crystals without moments, the gap's dE/d ln V was on average 1.0 eV from the measured one and its dE/dP 7 meV per GPa, though a soft crystal's error per GPa can be many times that."}, "notes": ["The remaining notes are on the crystal's structure and ground state.", "The gap in r²SCAN is typically 20 to 30% too narrow, by our tests."], "caution": "Some of these results are doubtful; see the notes after them.", "structure": {"cell": {"a": 3.433, "b": 12.198, "c": 11.83}, "sites": [["Ba", "4c", 0, 0.0904, 0.25], ["Y", "8f", 0, 0.3692, 0.0396], ["Ge", "4c", 0, 0.819, 0.25], ["N", "4a", 0, 0, 0], ["N", "4c", 0, 0.4054, 0.25], ["N", "8f", 0, 0.2576, 0.6176]], "relaxed_in": "r²SCAN", "starting_structure": "a calculated one from the Alexandria database"}, "values": {"gap_slope_with_pressure_meV_per_GPa": null, "gap_slope_with_log_volume_eV": null, "least_direct_gap_slope_with_log_volume_eV": 0.26, "hydrostatic_bulk_modulus_GPa": 134}, "ground_state": {"method": "r²SCAN", "program": "dft", "energy_above_hull_meV_per_atom": 64, "band_gap_eV": 1.22, "magnetic_order": "none"}, "notes_on_the_results": {"notes": ["With 2% less and more volume (steps of 0.02 in ln V), and the shape and atoms relaxed, the pressure changes by +2.80 and −2.56 GPa, which is a bulk modulus of 134 GPa. Each 1% of volume changes a by 0.37%, b by 0.32% and c by 0.31%.", "The r²SCAN gap changes by 0 meV when squeezed and by −8 meV when stretched. Those make no single slope, as the top of the valence bands moves to another k-point when squeezed. The squeezed side alone gives a dE/d ln V of 0.00 eV and the stretched side −0.41, and neither counts as a result.", "The least direct gap changes by −6 meV when squeezed and by +5 meV when stretched, so its dE/d ln V is 0.26 eV and its dE/dP is −2.0 meV per GPa.", "A slope of under 1 eV in the volume is within the method's error, so even its sign is unsure."]}, "run_times": {"this_property": ["r²SCAN relaxation in a fixed cell, 6 runs (16 atoms, 180 k-points): from 12 s (1 step) to 79 s (5 steps) on 16 vCPUs, summing to 3.0 min.", "r²SCAN single point with band energies, 3 runs (16 atoms, 48 k-points, bands at 32 k-points): 11 to 15 s each on 4 vCPUs (AMD EPYC), summing to 40 s.", "Together these used 50 vCPU-minutes."]}}